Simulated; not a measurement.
{"material": "amorphous Hf₇₆Sr₂₄ oxynitride with 16% N", "family": "amorphous high-κ oxides", "design": {"base": "Hf", "second": "Sr", "second_percent": 24, "third": null, "third_percent": 0, "fourth": null, "fourth_percent": 0, "nitrogen": 16}, "nominal_atomic_percent": {"Hf": 28.9, "N": 9.92, "O": 52.06, "Sr": 9.13}, "method": "One cell of this glass, which learned potentials quenched from the melt and DFT then relaxed. One cell's values scatter about the glass's. Springs kept the hot anions from pairing. So fast a quench leaves more disorder than a real glass has, and the composition may really crystallise or unmix. VASP then calculated the cells in r²SCAN+rVV10 at one k-point, without spin. A cell counts as relaxed if no force is over 0.15 eV/Å. A learned potential proposes how the ions follow a strain or a field, and directions in which it slides are pinned. That can leave one cell's modulus a fifth too high. The moduli are Voigt's averages, an upper bound. Neighbours are counted within 1.32 times the cation's usual distance to its three nearest anions, and their means are over the cations. The mean bond length averages each kind of bond's median. The formation energy is from the elements' crystals and molecules, whose runs had their own cutoff and k-meshes, with no correction. The electrons' responses are plain r²SCAN's. The spectrum is of independent electrons on a finer mesh, with the empty bands raised by HSE06's shift. Tauc's line is fitted where α is 30,000 to 200,000 per cm, and no gap is given where it ends well below the cells' lowest transitions. The index is at 633 nm, from ε∞ in a finite field, with that spectrum's dispersion.", "check_against_measurements": {"summary": "Against measurements on dense films and bulk glasses of oxides and oxynitrides, this method's mean error, and its root-mean-square error in a change, were: density 1% low and 5% (45 cases); Young's modulus 18% low and 21% (29 cases); index 1% high and 3% (34 cases); dielectric constant κ 3% low and 37% (76 cases); Tauc gap 13% low and 23% (31 cases, and 1 with no value). Over amorphous materials of all sorts, they were 1% high and 2% for 50 bond lengths, and 1% high and 13% for 53 coordination numbers. No formation energy or thermal conductivity was compared.", "properties": {"density": {"bar": "met", "least_change_taken_as_resolved": "12%"}, "Young's modulus": {"bar": "missed, with an error in a change of 21% (23% among films), against a bar of 11% and 64% for predicting no change", "least_change_taken_as_resolved": "26%"}, "refractive index": {"bar": "missed, with an error in a change of 4.1% among films, against a bar of 3.5% and 19% for predicting no change", "least_change_taken_as_resolved": "7%"}, "dielectric constant κ": {"bar": "missed, with an error in a change of 37% (45% among films), against a bar of 15% and 90% for predicting no change", "least_change_taken_as_resolved": "57%"}, "Tauc gap": {"bar": "missed, with an error in a change of 23%, against a bar of 9% and 39% for predicting no change", "least_change_taken_as_resolved": "26%"}, "mean bond length": {"bar": "missed, with an error in a change of 2.7% among films, against a bar of 2% and 22% for predicting no change", "least_change_taken_as_resolved": "4%"}, "mean coordination number": {"bar": "missed, with an error in a change of 13% (15% among films), against a bar of 10% and 69% for predicting no change", "least_change_taken_as_resolved": "17%"}}}, "atoms_in_the_cell": {"Hf": 29, "N": 10, "O": 52, "Sr": 9}, "density_g_per_cm3": 8.363, "youngs_modulus_gpa": 137.589, "mean_coordination": 6.211, "mean_bond_length_angstrom": 2.242, "formation_energy_ev_per_atom": -3.335, "static_dielectric_constant": 19.063, "refractive_index": 2.109, "tauc_gap_ev": 4.04, "bulk_modulus_gpa": 116.384, "shear_modulus_gpa": 52.798, "electronic_dielectric_constant": 4.278, "hse06_gap_between_levels_at_gamma_ev": 4.23, "failures": [], "structure_from_the_learned_potential": {"cubic_cell_side_angstrom": 11.147, "positions_angstrom": {"Hf": [[0.303, 0.48, 0.367], [8.689, 6.525, 10.563], [8.567, 6.654, 7.217], [4.013, 9.12, 9.48], [4.861, 3.382, 3.333], [7.537, 9.595, 9.308], [2.488, 0.926, 8.79], [2.262, 9.103, 0.919], [2.752, 4.004, 9.368], [1.495, 6.437, 10.586], [2.749, 6.432, 6.909], [5.35, 6.094, 9.345], [4.167, 5.873, 1.35], [9.89, 0.907, 8.51], [6.659, 3.582, 0.547], [9.677, 1.871, 2.656], [5.681, 8.082, 6.535], [5.908, 11.032, 3.916], [0.18, 7.687, 5.118], [3.059, 10.073, 6.225], [2.647, 2.158, 5.718], [6.219, 8.9, 1.096], [8.131, 0.867, 11.126], [7.981, 3.533, 8.822], [4.309, 0.711, 0.401], [2.439, 0.349, 2.947], [5.506, 4.722, 6.278], [10.412, 3.756, 11.009], [0.039, 0.423, 5.034]], "N": [[2.321, 0.33, 0.838], [6.693, 10.557, 11.005], [9.333, 2.346, 10.026], [3.777, 5.429, 10.542], [2.277, 8.298, 10.13], [1.081, 4.356, 10.428], [6.886, 5.041, 10.155], [8.506, 7.873, 8.996], [2.095, 0.161, 5.054], [0.614, 0.663, 9.514]], "O": [[4.726, 9.398, 5.207], [4.082, 3.562, 5.441], [9.241, 2.535, 7.438], [9.335, 10.642, 10.037], [8.868, 5.14, 6.018], [10.459, 6.916, 3.564], [0.69, 2.48, 5.373], [3.685, 0.858, 6.943], [2.116, 8.254, 5.928], [1.396, 5.832, 5.474], [3.379, 2.259, 10.094], [6.553, 3.345, 7.347], [5.035, 7.517, 2.027], [0.4, 0.775, 2.969], [3.394, 4.917, 2.884], [6.738, 2.245, 10.086], [7.924, 7.784, 0.855], [6.321, 4.439, 4.499], [6.099, 1.854, 3.696], [7.968, 2.334, 1.478], [4.433, 0.081, 2.503], [4.228, 9.605, 0.434], [10.7, 11.078, 6.923], [2.262, 9.435, 2.923], [4.059, 4.965, 7.861], [9.285, 0.85, 4.36], [11.074, 2.497, 1.222], [10.707, 6.935, 10.687], [3.014, 2.264, 3.595], [0.335, 9.619, 0.61], [5.642, 7.888, 10.239], [8.086, 11.08, 8.028], [9.261, 5.137, 8.845], [5.867, 4.797, 1.932], [2.48, 10.044, 8.116], [9.046, 4.911, 0.754], [2.091, 2.759, 7.74], [9.693, 3.608, 3.542], [10.762, 9.549, 4.586], [4.533, 6.532, 5.666], [1.624, 5.962, 8.436], [4.096, 7.67, 7.949], [6.996, 9.78, 2.811], [4.219, 0.028, 9.582], [5.883, 9.482, 8.009], [9.505, 0.24, 1.34], [5.021, 2.494, 1.206], [6.432, 6.248, 7.5], [6.674, 0.197, 5.664], [2.28, 6.972, 1.358], [7.536, 7.887, 5.87], [10.299, 7.625, 6.774]], "Sr": [[5.891, 0.962, 7.875], [0.987, 4.283, 3.427], [7.946, 2.648, 5.339], [8.622, 10.024, 5.903], [0.04, 9.017, 9.066], [9.737, 9.045, 2.22], [8.374, 5.59, 3.444], [11.018, 4.249, 7.057], [3.381, 7.538, 3.798]]}}, "structure_relaxed_by_dft": {"cubic_cell_side_angstrom": 11.126, "positions_angstrom": {"Hf": [[0.334, 0.573, 0.386], [8.649, 6.467, 10.585], [8.454, 6.747, 7.21], [4.008, 9.112, 9.456], [4.888, 3.381, 3.283], [7.515, 9.54, 9.329], [2.494, 0.932, 8.777], [2.246, 9.115, 0.903], [2.791, 3.997, 9.359], [1.501, 6.388, 10.616], [2.727, 6.417, 6.885], [5.336, 6.119, 9.287], [4.206, 5.882, 1.343], [9.872, 0.842, 8.501], [6.749, 3.643, 0.465], [9.637, 1.927, 2.637], [5.62, 8.096, 6.479], [5.869, 10.979, 3.927], [0.169, 7.667, 5.046], [3.028, 10.054, 6.215], [2.682, 2.168, 5.71], [6.181, 8.922, 1.122], [8.114, 0.882, 11.11], [8.072, 3.586, 8.645], [4.356, 0.747, 0.377], [2.452, 0.363, 2.931], [5.511, 4.719, 6.255], [10.35, 3.86, 10.894], [0.047, 0.455, 5.018]], "N": [[2.344, 0.347, 0.82], [6.628, 10.57, 10.97], [9.35, 2.305, 10.001], [3.809, 5.447, 10.514], [2.261, 8.261, 10.108], [1.157, 4.311, 10.485], [6.931, 5.08, 9.992], [8.506, 7.784, 8.982], [2.11, 0.185, 5.033], [0.618, 0.649, 9.498]], "O": [[4.68, 9.423, 5.143], [4.075, 3.605, 5.403], [9.271, 2.415, 7.378], [9.266, 10.562, 10.037], [8.58, 4.849, 6.778], [10.331, 6.905, 3.543], [0.722, 2.495, 5.37], [3.691, 0.843, 6.931], [2.078, 8.245, 5.917], [1.384, 5.828, 5.416], [3.429, 2.253, 10.079], [6.46, 3.3, 7.329], [5.042, 7.535, 2.072], [0.431, 0.86, 2.961], [3.411, 4.895, 2.842], [6.781, 2.275, 10.032], [7.879, 7.781, 0.848], [6.361, 4.46, 4.474], [6.048, 1.834, 3.743], [7.914, 2.294, 1.504], [4.457, 0.069, 2.452], [4.208, 9.572, 0.415], [10.714, 11.002, 6.904], [2.242, 9.422, 2.912], [4.052, 4.986, 7.837], [9.28, 0.862, 4.339], [11.006, 2.592, 1.231], [10.67, 6.761, 10.914], [3.05, 2.264, 3.572], [0.335, 9.665, 0.573], [5.665, 7.902, 10.204], [8.078, 10.971, 8.002], [9.532, 4.941, 9.218], [5.909, 4.824, 1.883], [2.457, 10.032, 8.117], [8.77, 4.777, 0.799], [2.111, 2.765, 7.734], [9.597, 3.644, 3.62], [10.762, 9.546, 4.544], [4.488, 6.538, 5.631], [1.607, 5.92, 8.433], [4.047, 7.692, 7.899], [7.009, 9.775, 2.817], [4.221, 0.026, 9.548], [5.867, 9.445, 7.993], [9.518, 0.282, 1.339], [5.072, 2.519, 1.206], [6.349, 6.332, 7.441], [6.664, 0.176, 5.667], [2.305, 6.967, 1.367], [7.494, 7.883, 5.799], [10.245, 7.501, 6.669]], "Sr": [[5.903, 0.954, 7.888], [1.032, 4.16, 3.34], [7.892, 2.603, 5.327], [8.613, 10.017, 5.838], [0.119, 9.046, 9.05], [9.727, 9.069, 2.178], [8.238, 5.59, 3.142], [11.043, 4.236, 7.07], [3.312, 7.495, 3.768]]}}, "run_times": ["melt and quench on the learned potential PET-MAD-S 1.6 (with VASP's single points, to correct its pressure), 6 runs (100 to 102 atoms): 6,503 to 7,835 s each on 4 vCPUs (AMD EPYC).", "r²SCAN+rVV10 relaxation in VASP, 6 runs (100 to 102 atoms): 421 to 4,769 s each on 16 vCPUs (AMD EPYC).", "r²SCAN response to a field in VASP, 4 runs (100 atoms): 1,200 to 2,037 s each on 16 vCPUs (AMD EPYC, Intel Xeon).", "r²SCAN+rVV10 force constants in VASP, 4 runs (100 atoms): 625 to 985 s each on 16 vCPUs (AMD EPYC, Intel Xeon).", "r²SCAN+rVV10 elastic constants in VASP, 6 runs (100 to 102 atoms): 1,137 to 3,407 s each on 16 vCPUs (AMD EPYC, Intel Xeon).", "HSE06 levels in VASP, 4 runs (100 atoms): 271 to 438 s each on 16 vCPUs (AMD EPYC).", "r²SCAN optical spectrum in VASP, 4 runs (100 atoms): 853 to 1,077 s each on 16 vCPUs (AMD EPYC)."]}